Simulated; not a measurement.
{"reaction": "AsH2(vinyl) → AsH2 + vinyl", "what": "Loss of vinyl from vinylarsine as a radical, in the gas", "ligands": {"vinyl": "vinyl"}, "about": "Each species is calculated as one uncharged molecule in vacuum, in its lowest form found, whatever its form in a real solid, liquid or vapour. Molecules are chosen to fill series, and some have never been made.", "series": ["Loss of vinyl from MH2(vinyl) as a radical, in the gas", "Loss of X from AsH2X as a radical, in the gas", "Loss of vinyl from As(vinyl)Z2 as a radical, in the gas"], "method": {"program": "The DFT code, in Gaussian basis sets, with all electrons and scalar relativity (X2C).", "structures": "Shapes, conformers and spins were searched with the learned potential OrbMol-v2. The lowest few of each spin were then relaxed in PBE0-D3(BJ), which also gave the harmonic vibrations. That used x2c-TZVPPall on C and H, and the energies' basis on other atoms.", "energies": "Single points on those structures, each with a search for lower electronic states, in x2c-TZVPPall (quadruple zeta from K on) with added diffuse functions, and with no counterpoise correction. Open shells are unrestricted, and so is a singlet where that lowers it. Each species has the spin that is lowest in ωB97M-V, which is the main method. ωB97M(2) is a double hybrid.", "CCSD(T)": "On restricted Hartree–Fock orbitals, in x2c-TZVPPall, plus MP2's change on going to x2c-QZVPPall with added diffuse functions. Hf to Hg instead have cc-pwCVTZ-PP and cc-pwCVQZ-PP, with core potentials. The valence is correlated, with any shells just under it, and the rest is frozen. It isn't extrapolated to a complete basis.", "thermal_terms": "An ideal gas at 1 bar, of rigid rotors with PBE0-D3(BJ)'s unscaled harmonic vibrations. The entropy of modes under about 100 cm⁻¹ is damped by Grimme's formula. Only one conformer counts, so entropies and free energies of floppy molecules are rough. All the methods share these terms, and the spin–orbit shift.", "charges_and_bond_orders": "Intrinsic charges and spin populations come from the DFT code's own form of intrinsic atomic orbitals, and bond orders are Wiberg–Mayer indices in similar orbitals.", "spin_orbit_coupling": "Only degenerate radicals' first-order lowering is counted, from their PBE0 orbitals, or for a free atom from the DFT code's built-in PBE atom."}, "check_against_measurements": "This reaction counts as unchecked, as the check had too few cases like it. On 36 measured main-group bond enthalpies (nearly all to H, halogens or alkyls, and none of them to Ga or In), ωB97M-V is off by a mean of 10 kJ/mol (3.1%), and passes the marks that were set beforehand.", "check_of_the_search": "Of 139 random reactions that were searched again, with 2.5 times the effort and other random starts, 0 of 263 species and 2 of 32 saddles came out over 4 kJ/mol lower. The largest fall in a barrier was 41 kJ/mol (13%). The reaction enthalpies moved by a mean of 0.1 kJ/mol (0.04%). That leaves out 1 whose repeat hadn't ended.", "products_less_reactants": {"enthalpy_at_298_K_kJ_per_mol": {"ωB97M-V": 296.6, "PBE0-D3(BJ)": 293.9, "r²SCAN-D4": 276.8, "ωB97M(2)": 306.2, "CCSD(T)": 297.9}, "agreement": "The 5 values agree on its sign. They span 29 kJ/mol, or 10% of ωB97M-V's.", "its_parts_kJ_per_mol": {"ωB97M-V electronic energy": 314.0, "spin–orbit shift": 0.0, "PBE0-D3(BJ) zero-point energy": -23.2, "heating to 298 K": 5.8}, "PBE0-D3(BJ)_entropy_at_298_K_J_per_mol_K": 165, "ωB97M-V_Gibbs_energy_at_1_bar_kJ_per_mol": {"298 K": 247, "500 K": 214, "700 K": 180}, "D3(BJ)_dispersion's_part_of_PBE0's_value_kJ_per_mol": 6.7}, "the_broken_bond_in_PBE0-D3(BJ)": {"ligand": "vinyl", "distances_Å": {"As–C": 1.943}, "bond_order": 0.99, "relaxed_force_constant_N_per_m": 265, "ligand's_intrinsic_charge_e": -0.17, "ligand's_Bader_charge_e": -0.31, "electronic_energy_to_part_the_unrelaxed_fragments_kJ_per_mol": 325, "their_relaxation_afterwards_kJ_per_mol": {"the rest": 0, "the ligand": -14}}, "ceilings_on_the_rate": {"method": "A rough ceiling, as no path was searched: the equilibrium constant, times the rate at which the two products would rejoin if every collision of hard spheres 5 Å across did so, and at most kT/h. A barrier to rejoining, a change of spin or the need to line up makes the real rate lower, perhaps by powers of ten. It's the forward rate alone, in the high-pressure limit, so a small molecule at a reactor's pressure can be far slower, and a surface far faster. The rates aren't checked against measurements, and an error of 10 kJ/mol changes one 8-fold at 300 °C. The methods share their entropies, whose error can be tenfold too, and isn't in the spread.", "200 °C": {"log10_of_the_rate_per_s": {"ωB97M-V": -14.1, "PBE0-D3(BJ)": -13.8, "r²SCAN-D4": -12.0, "ωB97M(2)": -15.2, "CCSD(T)": -14.3}, "spread_across_methods_in_powers_of_ten": 3.2, "in_ωB97M-V": {"set_by": "the products' parting", "ΔH_kJ_per_mol": 297, "log10_of_the_prefactor_of_exp(−ΔH/RT)_per_s": 18.6}}, "300 °C": {"log10_of_the_rate_per_s": {"ωB97M-V": -8.5, "PBE0-D3(BJ)": -8.2, "r²SCAN-D4": -6.7, "ωB97M(2)": -9.3, "CCSD(T)": -8.6}, "spread_across_methods_in_powers_of_ten": 2.7, "in_ωB97M-V": {"set_by": "the products' parting", "ΔH_kJ_per_mol": 296, "log10_of_the_prefactor_of_exp(−ΔH/RT)_per_s": 18.6}}, "400 °C": {"log10_of_the_rate_per_s": {"ωB97M-V": -4.5, "PBE0-D3(BJ)": -4.3, "r²SCAN-D4": -2.9, "ωB97M(2)": -5.2, "CCSD(T)": -4.6}, "spread_across_methods_in_powers_of_ten": 2.3, "in_ωB97M-V": {"set_by": "the products' parting", "ΔH_kJ_per_mol": 296, "log10_of_the_prefactor_of_exp(−ΔH/RT)_per_s": 18.5}}}, "species": [{"species": "AsH2(vinyl)", "name": "vinylarsine", "formula": "C2H5As", "spin": "singlet", "starts_relaxed": {"by the learned potential": 32, "by DFT, until clearly higher": 4}, "in_PBE0-D3(BJ)": {"bonds_to_the_centre": [{"ligand": "H", "count": 2, "distances_Å": {"As–H": 1.522}, "bond_order": 0.97, "relaxed_force_constant_N_per_m": 277, "ligand's_intrinsic_charge_e": -0.02}, {"ligand": "vinyl", "count": 1, "distances_Å": {"As–C": 1.943}, "bond_order": 0.99, "relaxed_force_constant_N_per_m": 265, "ligand's_intrinsic_charge_e": -0.17}], "angles_degrees": {"C–As–H": [96], "H–As–H": [91]}, "centre's_charge_e": {"intrinsic": 0.21, "Bader": 0.86}, "dipole_moment_D": 0.78, "highest_filled_level_eV": -7.49, "orbital_gap_eV": 7.13, "zero_point_energy_kJ_per_mol": 151.6, "entropy_at_298_K_J_per_mol_K": 294, "strongest_harmonic_infrared_bands_[cm⁻¹,km/mol]": [[744, 28], [809, 25], [990, 50], [1027, 27], [2178, 211]], "atoms_Å": "As 0.000 0.000 0.000; H -1.038 -1.008 0.472; H -0.476 1.013 1.031; C 2.652 -0.893 0.558; C 1.451 -0.704 1.084; H 3.475 -1.285 1.146; H 2.862 -0.665 -0.482; H 1.263 -0.939 2.127"}}, {"species": "AsH2", "name": "arsenic dihydride", "formula": "H2As", "spin": "doublet", "⟨S²⟩_in_ωB97M-V": 0.753, "starts_relaxed": {"by the learned potential": 8, "by DFT, until clearly higher": 3}, "in_PBE0-D3(BJ)": {"bonds_to_the_centre": [{"ligand": "H", "count": 2, "distances_Å": {"As–H": 1.523}, "bond_order": 1.0, "relaxed_force_constant_N_per_m": 280, "ligand's_intrinsic_charge_e": -0.01}], "angles_degrees": {"H–As–H": [91]}, "centre's_charge_e": {"intrinsic": 0.02, "Bader": 0.55}, "centre's_intrinsic_spin_population": 1.05, "dipole_moment_D": 0.19, "highest_filled_level_eV": -6.86, "orbital_gap_eV": 3.76, "zero_point_energy_kJ_per_mol": 32.2, "entropy_at_298_K_J_per_mol_K": 225, "strongest_harmonic_infrared_bands_[cm⁻¹,km/mol]": [[1001, 18], [2181, 99], [2194, 110]], "atoms_Å": "As 0.000 0.000 0.000; H -0.343 -0.314 1.450; H 1.233 -0.890 0.081"}}, {"species": "vinyl", "name": "vinyl radical", "formula": "C2H3", "smiles": "[CH]=C", "spin": "doublet", "⟨S²⟩_in_ωB97M-V": 0.762}], "run_times": ["search over shapes, conformers and spins, with the learned potential OrbMol-v2, 3 runs (3 to 8 atoms): 10 to 28 s each on 4 vCPUs (AMD EPYC).", "PBE0-D3(BJ) relaxations and vibrations, in the DFT code, 3 runs (3 to 8 atoms): 19 to 113 s each on 4 vCPUs (AMD EPYC).", "single points in four functionals, with PBE0's charges and bond orders, in the DFT code, 3 runs (3 to 8 atoms): 12 to 51 s each on 4 vCPUs (AMD EPYC).", "CCSD(T) in a triple-zeta basis, and MP2 in a quadruple-zeta one, in the DFT code (8 atoms): 18 s on 8 vCPUs (AMD EPYC).", "CCSD(T) in a triple-zeta basis, and MP2 in a quadruple-zeta one, in the DFT code, 2 runs (3 to 5 atoms): 5 to 8 s each on 4 vCPUs (AMD EPYC).", "PBE0-D3(BJ) single points of the two unrelaxed fragments, in the DFT code (3 atoms): 6 s on 4 vCPUs (AMD EPYC)."]}